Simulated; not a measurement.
{"formula": "YF3", "space_group": "P-3c1", "property": "spin–orbit splittings at the band edges", "method": {"name": "r²SCAN with spin–orbit coupling", "program": "dft", "known_error": "In our tests on 11 semiconductors with no atom heavier than tellurium, r²SCAN's split-off energies were typically 5% under the measured ones (in Carrier and Wei, arXiv:cond-mat/0403409), while its gaps are usually too narrow, and its spin splittings have had only one test against measurement (Sakano et al., arXiv:1205.3005)."}, "notes": ["The bands, and so the gap, were made self-consistent with spin–orbit coupling, with no atom moved.", "The crystal has an inversion, which with time reversal keeps every level twofold, so no band's spins are split.", "The remaining notes are on the crystal's structure and ground state.", "A real form can lie above another if it is made at high pressure or temperature. DFT can also misrank two forms, as r²SCAN puts rutile above anatase, and hcp Co above bcc.", "The gap of a halide in r²SCAN is typically 25 to 35% too narrow, by our tests."], "structure": {"cell": {"a": 6.765, "c": 6.95}, "sites": [["Y", "6f", 0.3458, 0, 0.25], ["F", "2a", 0, 0, 0.25], ["F", "4d", "1/3", "2/3", 0.1822], ["F", "12g", 0.0675, 0.3742, 0.9211]], "relaxed_in": "r²SCAN", "starting_structure": "a calculated one from the Materials Project"}, "values": {"r²SCAN_gap_without_the_coupling_eV": 8.45, "r²SCAN_gap_with_the_coupling_eV": 8.44, "valence_top_at": "Γ", "conduction_bottom_at": "Γ", "valence_spin_splitting_meV": 0, "valence_spin_splitting_coefficient_α_eV_Å": 0, "conduction_spin_splitting_meV": 0, "conduction_spin_splitting_coefficient_α_eV_Å": 0}, "ground_state": {"method": "r²SCAN", "program": "dft", "energy_above_hull_meV_per_atom": 27, "magnetic_order": "none"}, "notes_on_the_results": {"notes": ["Without the coupling, neither edge is a threefold level that lies clear of the other bands, so no split-off energy is given.", "The remaining notes are on the crystal's structure and ground state.", "The crystal lies 27 meV per atom above another structure of this formula, a measured one (COD 4124705) in space group Pnma."]}, "run_times": {"this_property": ["r²SCAN+SOC single point with band energies (24 atoms, 48 k-points, with a search for the band edges over many further k-points): 16 s on 16 vCPUs (AMD EPYC)."]}}